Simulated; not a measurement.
{"formula": "Ag2BiCl5", "space_group": "C2/c", "property": "Bader charges", "method": {"name": "r²SCAN+rVV10, with Bader's analysis of the density", "program": "our DFT code", "known_error": "In our tests on over 100 crystals, our DFT code's and VASP's mean charges of an element differed by 0.01 e in the median, and by about 0.3 e at most, in perchlorates, where our DFT code's match a calculation with all the electrons."}, "notes": ["A Bader charge is not an oxidation state: in a salt it's usually smaller, and in an alloy it also counts how the atoms share the space.", "Our own script averages the atoms' charges, and gives any maximum of the density on a bond between two like atoms of a non-metal or metalloid to those atoms.", "The values leave out spin–orbit coupling.", "The remaining notes are on the crystal's structure and ground state.", "r²SCAN+rVV10 puts Cu's and Ag's filled d levels too high, so such a compound's gap is typically 1 to 2 eV too narrow, and can close.", "With spin–orbit coupling a gap in r²SCAN+rVV10 is usually too narrow, so it needn't be nearer the real one than the gap without."], "structure": {"cell": {"a": 12.66, "b": 7.077, "c": 9.706, "beta": 108.8}, "sites": [["Ag", "8f", 0.1231, 0.4771, 0.1912], ["Bi", "4a", 0, 0, 0], ["Cl", "4e", 0, 0.8116, 0.25], ["Cl", "8f", 0.0921, 0.3266, 0.4436], ["Cl", "8f", 0.2017, 0.1482, 0.1389]], "relaxed_in": "r²SCAN+rVV10", "starting_structure": "a calculated one from the Alexandria database"}, "values": {"mean_charges_e": {"Ag": 0.63, "Bi": 1.75, "Cl": -0.6}, "mean_basin_volumes_Å3": {"Ag": 19.8, "Bi": 20.5, "Cl": 29.0}}, "ground_state": {"method": "r²SCAN+rVV10", "program": "our DFT code", "energy_above_hull_meV_per_atom": 24, "magnetic_order": "none"}, "run_times": {"this_property": ["Our DFT code, r²SCAN+rVV10 single point with Bader charges (16 atoms, 98 k-points): 24 s on 16 vCPUs (Intel Xeon)."]}}